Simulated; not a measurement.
{"formula": "Y2CoPdO6", "space_group": "P2_1/c", "property": "lattice thermal conductivity", "of": {"temperature_K": 600}, "method": {"name": "the phonons' Boltzmann equation with three-phonon, four-phonon and isotope scattering but none by spins, and wave-like tunnelling between branches, on forces from r²SCAN+U", "program": "The DFT code, phono3py 4.13 and FourPhonon 1.3, with our own scripts for the force constants", "known_error": "In our test of r²SCAN near 300 K on 7 crystals with such strongly damped phonons, it was typically a factor of 1.4 from the measured value, and mostly too low. None of those was a metal or a magnet, or held hydrogen."}, "notes": ["The crystal is taken as perfectly ordered, and any mixing of its elements on one kind of site, as in a solid solution, would usually lower the conductivity, and greatly if their masses differ widely.", "The conductivity is a mean over directions, for the perfect lattice as it is at 0 K, whether or not that survives to this temperature.", "The force constants were fitted to the forces in 36 randomly displaced supercells, with Born charges found by perturbation theory with PBEsol+U, on the crystal as relaxed in that, with a U of 3.32 eV on Co.", "The strongest bonds set the cubic forces' share, which says little of a loosely held atom.", "The carriers' medians are weighted by the heat that each mode carries, and that of the free path needn't be the product of the other two. These medians follow whichever modes still carry the heat, so more scattering can raise them.", "Branches are counted from the lowest at each wavevector.", "The phonons' mesh has 315 wavevectors, and a listed mode's share of the heat is that of all its equivalent wavevectors together. The modes nearest Γ also stand for the longer waves that the mesh misses, so their shares, and those of the lowest frequencies, depend on the mesh.", "Tunnelling between branches is in the conductivity, and is left out of the shares of the heat and of the medians.", "An element's sites are numbered in the order in which the structure lists them.", "The heat capacity and the diffusivity too are the vibrations' alone.", "Wavevectors q are in the reciprocal axes of the conventional cell.", "The remaining notes are on the crystal's structure and ground state.", "In our tests on oxides, the gap in r²SCAN with a U missed measured ones by 0.5 eV on average, and was about as often too wide as too narrow.", "r²SCAN+U can choose the wrong magnetic order, or give one to a crystal that really has none."], "caution": "Some of these results are doubtful; see the notes after them.", "structure": {"cell": {"a": 5.271, "b": 5.704, "c": 9.243, "beta": 124.73}, "sites": [["Y", "4e", 0.2263, 0.0761, 0.7499], ["Co", "2a", 0, 0, 0], ["Pd", "2d", 0.5, 0, 0.5], ["O", "4e", 0.1296, 0.1893, 0.4418], ["O", "4e", 0.2563, 0.6976, 0.4392], ["O", "4e", 0.3711, 0.0459, 0.251]], "relaxed_in": "r²SCAN+U (U = 2.3 eV on Co)", "starting_structure": "a calculated one from the Alexandria database"}, "values": {"conductivity_W_per_m_K": 2.9, "conductivity_by_axis_W_per_m_K": {"a": 2.8, "b": 3.2, "c": 2.7}, "principal_conductivities_W_per_m_K": [2.7, 2.9, 3.2], "isotopically_pure_conductivity_W_per_m_K": 2.9, "conductivity_in_100_nm_grains_W_per_m_K": 2.5, "conductivity_by_axis_within_one_100_nm_grain_W_per_m_K": {"a": 2.3, "b": 2.7, "c": 2.3}, "frequency_below_which_heat_is_carried_in_100_nm_grains_cm-1": {"50%": 79, "90%": 261}, "percent_of_heat_by_the_lowest_three_branches_in_100_nm_grains": 65, "lattice_thermal_diffusivity_mm2_per_s": 0.86, "isochoric_heat_capacity_MJ_per_m3_K": 3.4, "heat_carriers": {"median_free_path_nm": 14, "median_speed_km_per_s": 3.1, "median_lifetime_ps": 3.7, "percent_of_heat_capacity_that_carries_half_the_heat": 0.52}, "frequency_below_which_heat_is_carried_cm-1": {"50%": 67, "90%": 233}, "percent_of_heat_by_frequency_cm-1": {"0 to 50": 25, "50 to 100": 47, "100 to 150": 9, "150 to 200": 7, "200 to 250": 4, "250 to 300": 2, "300 to 350": 1, "350 to 400": 1, "over 400": 5}, "percent_of_heat_by_branch": {"1": 23, "2": 21, "3": 27, "4": 4, "5": 2, "6": 1, "7 to 60": 22}, "modes_that_carry_the_most_heat": [{"branch": 3, "at": "q = (0, 1/7, 0)", "equivalent_wavevectors": 2, "frequency_cm-1": 57, "speed_km_per_s": 6.7, "lifetime_ps": 13, "percent_of_heat": 5.9}, {"branch": 3, "at": "q = (1/9, 0, 0)", "equivalent_wavevectors": 2, "frequency_cm-1": 53, "speed_km_per_s": 6.0, "lifetime_ps": 11, "percent_of_heat": 3.8}, {"branch": 3, "at": "q = (1/9, 0, −1/5)", "equivalent_wavevectors": 2, "frequency_cm-1": 50, "speed_km_per_s": 6.0, "lifetime_ps": 11, "percent_of_heat": 3.5}, {"branch": 3, "at": "q = (0, 1/7, 1/5)", "equivalent_wavevectors": 4, "frequency_cm-1": 82, "speed_km_per_s": 6.4, "lifetime_ps": 5.1, "percent_of_heat": 3.4}, {"branch": 3, "at": "q = (1/9, 1/7, 0)", "equivalent_wavevectors": 4, "frequency_cm-1": 80, "speed_km_per_s": 6.3, "lifetime_ps": 3.7, "percent_of_heat": 2.4}, {"branch": 3, "at": "q = (0, 0, 1/5)", "equivalent_wavevectors": 2, "frequency_cm-1": 54, "speed_km_per_s": 5.9, "lifetime_ps": 7.2, "percent_of_heat": 2.3}, {"branch": 3, "at": "q = (1/9, 1/7, −1/5)", "equivalent_wavevectors": 4, "frequency_cm-1": 76, "speed_km_per_s": 6.3, "lifetime_ps": 3.7, "percent_of_heat": 2.3}, {"branch": 2, "at": "q = (0, 1/7, 0)", "equivalent_wavevectors": 2, "frequency_cm-1": 33, "speed_km_per_s": 3.9, "lifetime_ps": 14, "percent_of_heat": 2.1}], "heat_capacity_weighted_anharmonic_linewidth_percent_of_frequency": 4.3, "cubic_forces_at_classical_thermal_displacements_percent_of_harmonic": 22, "four_phonon_percent_of_heat_carrying_phonons_scattering": 12, "tunnelling_percent_of_conductivity": 23}, "ground_state": {"method": "r²SCAN+U", "program": "dft", "energy_above_hull_meV_per_atom": 21, "magnetic_order": "antiferromagnetic"}, "notes_on_the_results": {"notes": ["Those differ slightly, which adds to the error of any difference between the runs, and can by itself fail a check.", "The direction of the lowest principal value lies 18° from c.", "The forces are those of the antiferromagnetic state that was calculated, at 0 K. Its spins or orbitals then have less symmetry than the crystal, so the fit averages the force constants over their domains, and misses the harmonic forces by 0.8%. Heat that the spins carry is left out, and so is their scattering of phonons. That scattering would lower the lattice's part, above all where the spins are disordered. In our test at 300 K, MnF₂, MnO and MnTe, and NiO and Fe₂O₃ with a U, came out at 0.7 to 1.4 times their measured conductivities, but Cr₂O₃ at 3.4 times.", "The conductivity would be 11% higher without four-phonon scattering, and unchanged in the relaxation-time approximation.", "Our own correction for the longest sound waves, which phono3py's mesh samples poorly, gives 14% of the conductivity.", "The grains' walls are taken to scatter every phonon. The conductivity in grains includes 0.67 W/(m K) of tunnelling, which was calculated again with the walls' scattering added to the modes' widths. The values by axis within one grain include tunnelling.", "Tunnelling isn't calculated again for the mean values without four-phonon scattering and with one isotope of each element, but is held at 0.67 W/(m K).", "By the fitted force constants, the lowest optical mode at Γ is 90 cm⁻¹, with 57% of its kinetic energy on Y, 23% on O (12% on O1) and 17% on Pd; and the lowest mode of the waves that double the cell, at q = (0, 0, 1/2), is 67 cm⁻¹, moving the atoms mostly along a, with 44% of its kinetic energy on Y, 23% on Pd, 22% on O and 11% on Co. A mode can be low because its atoms are heavy, so these shares needn't show which atom is held most loosely.", "At 600 K its phonons are strongly damped. Heat then also shifts their frequencies, which is left out, and can change the value by a third or more.", "A separate calculation of its harmonic spectrum, by frozen waves, found no imaginary mode at its own wavevectors."]}, "run_times": {"this_property": ["Drawing of randomly displaced supercells: 2 s on 4 vCPUs (AMD EPYC).", "r²SCAN+U single point, with its SCF unconverged, 2 runs (spin-polarised): 29 min (160 atoms, 3 k-points) and 5.1 h (200 atoms, 6 k-points) on 16 vCPUs (Intel Xeon).", "r²SCAN+U single point, 2 runs (spin-polarised): 86 min (160 atoms, 3 k-points) and 3.6 h (200 atoms, 6 k-points) on 32 vCPUs (Intel Xeon).", "r²SCAN+U single point, 37 runs (spin-polarised): from 4.8 min (160 atoms, 4 k-points) to 79 min (200 atoms, 9 k-points) on 16 vCPUs, summing to 14 h.", "r²SCAN+U single point (200 atoms, 2×2×2 k-mesh, spin-polarised): 21 min on 32 vCPUs (Intel Xeon).", "PBEsol+U single point, 3 runs (40 atoms, spin-polarised): from 22 s (24 k-points) to 75 s (90 k-points) on 16 vCPUs (AMD EPYC), summing to 2.1 min.", "PBEsol+U search for the lowest filling of the orbitals (40 atoms, 8 k-points, spin-polarised, light settings): 3.7 min on 16 vCPUs (AMD EPYC).", "PBEsol+U relaxation (40 atoms, 24 k-points, spin-polarised, 7 steps): 72 s on 16 vCPUs (Intel Xeon).", "PBEsol+U single point with band energies, 2 runs (40 atoms, 90 k-points, spin-polarised): 77 s (bands at 29 k-points) and 1.7 min (bands at 73 k-points) on 16 vCPUs (AMD EPYC).", "PBEsol+U DFPT permittivity and Born charges with their ground state (40 atoms, 48 k-points, 192-point k-mesh for the field's response in a reduced basis, spin-polarised): 13 min on 32 vCPUs (Intel Xeon).", "phono3py and FourPhonon, phonon Boltzmann transport with three-phonon scattering and randomly sampled four-phonon processes, after a fit of force constants to given forces (20 atoms, 315 three-phonon q-points): 4.8 min on 16 vCPUs (AMD EPYC).", "Together these used 500 vCPU-hours."]}}